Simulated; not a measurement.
{"formula": "RbZn2(HPO4)(PO4)", "space_group": "P-1", "property": "point defect", "of": {"defect": "Al on Zn's site", "site": ["Zn", "2i", 0.1144, 0.1166, 0.7734]}, "method": {"name": "HSE06 supercell at one k-point, with the atoms held where r²SCAN left them after a search in PBEsol, and corrected for its size", "program": "VASP 6.6.1, with our DFT code for the band gap and the permittivities, and pydefect 0.10.1 for the correction"}, "notes": ["Only the nearest neighbours are listed, so longer bonds may be left out.", "The remaining notes are on the crystal's structure and ground state.", "The gap in r²SCAN is typically 20 to 30% too narrow, by our tests."], "caution": "Some of these results are doubtful; see the notes after them.", "structure": {"cell": {"a": 5.237, "b": 8.87, "c": 9.76, "alpha": 75.36, "beta": 77.3, "gamma": 73.74}, "sites": [["Rb", "2i", 0.2079, 0.2064, 0.3213], ["Zn", "2i", 0.1144, 0.1166, 0.7734], ["Zn", "2i", 0.3094, 0.3887, 0.8883], ["H", "2i", 0.44, 0.5797, 0.5963], ["P", "2i", 0.17, 0.7443, 0.9506], ["P", "2i", 0.3876, 0.7471, 0.3862], ["O", "2i", 0.0282, 0.2686, 0.9021], ["O", "2i", 0.0706, 0.9046, 0.8528], ["O", "2i", 0.0849, 0.7971, 0.3863], ["O", "2i", 0.1475, 0.6116, 0.8823], ["O", "2i", 0.4285, 0.6951, 0.5493], ["O", "2i", 0.4557, 0.7265, 0.9757], ["O", "2i", 0.4732, 0.3983, 0.6844], ["O", "2i", 0.4834, 0.1119, 0.6801]], "relaxed_in": "r²SCAN", "starting_structure": "a measured one from the Crystallography Open Database"}, "values": {"host_band_gap_eV": 5.96, "stable_charges": null, "transition_levels": [{"charges": "+1/-1", "above_valence_band_eV": null, "below_conduction_band_eV": null}]}, "ground_state": {"method": "r²SCAN", "program": "our DFT code", "energy_above_hull_meV_per_atom": 0, "magnetic_order": "none"}, "notes_on_the_results": {"notes": ["Charges from +1 to −1 were calculated, in a supercell of 84 atoms whose images lie 11.4 Å apart. There, at one mean-value k-point, away from Γ, VASP relaxed 13 defect structures with PBEsol, and then, with r²SCAN, the best at each charge that the defect held. A relaxation stops, often at its first step in the second functional, once it is predicted to gain under 4 meV more in the first or 8 meV in the second, and that gain is counted. One that runs out of steps may have up to 50 meV left. The size correction (after Kumagai and Oba) uses a static permittivity of 5.0 to 5.9 by axis. Of two sites it is on the one that is lowest at a charge of +1, by 0.17 eV in PBEsol. Its other charges were started only there, and on another site its levels may differ.", "VASP then ran HSE06 on three of the defect's structures and on the perfect cell, with the atoms held. Those are the states that were stable in r²SCAN or might become so, and the hybrid hasn't tested any other charge. The valence-band top is the perfect cell's highest level, moved by r²SCAN's step from its k-point to the true top, and the gap of 6.0 eV is HSE06's by our DFT code.", "As the Fermi level rises through the gap, the defect's charge seems to go from +1 to −1. (+1/−1) isn't settled: at a charge of 0, the study in r²SCAN, with self-interaction taken out, traps its electron, and the hybrid binds it less than that study does, and by under 0.6 eV if at all, on a structure from that study. Whatever that state's energy, the charges +1 and −1 cross 5.29 eV above the valence-band top and 0.67 eV below the conduction-band bottom, so the donor level is at least that deep. The charge of −1 may not be stable at all, since the state at a charge of 0 may lie lower.", "Counting from the valence-band top, the study from r²SCAN's energies, in the same gap, has (+1/0) at 4.86 eV; (0/−1) unsettled at 5.48 eV. That study's energy at a charge of 0 isn't plain r²SCAN's, whose self-interaction tends to spread a carrier. The trapped electron's energy is taken from its orbital, as calculated in the same structure without that carrier. Not all of that study's levels are settled.", "At a charge of +1, it has 4 O at 1.73 to 1.76 Å, where Zn had 4 O at 1.90 to 1.97 Å. At a charge of −1, it has 4 O at 1.86 to 1.91 Å, where Zn had 4 O at 1.90 to 1.97 Å, and lies 0.5 Å off the site, and one O atom has moved 1.5 Å off its site.", "With self-interaction taken out, the study in r²SCAN traps an electron 1.10 eV from the conduction-band bottom, at a charge of 0. Methods can differ by half an eV or more on such a carrier, even on one structure.", "These further numbers aren't settled. A state at a charge of 0 isn't counted, since a carrier is bound less than in r²SCAN with its self-interaction taken out. If it is counted, then by HSE06's own states, at +1, 0 and −1, the metastable (+1/0) lies 0.20 eV below the conduction-band bottom.", "HSE06 often makes so wide a gap too narrow, by a few tenths of an eV or, in the widest, by over 2 eV, so levels may lie further from one edge or both than is given, and one just inside the true gap may be missed."], "on_the_method": {"known_error": "Twenty donors' levels were 0.13 eV from measured ones on average, but the eight deeper than 0.1 eV were 0.3 off and the worst 1.2."}}, "run_times": {"this_property": ["Our DFT code, r²SCAN single point (28 atoms, 24 k-points): 17 s on 4 vCPUs (AMD EPYC).", "Our DFT code, HSE06 single point with band energies (28 atoms, 18 k-points, bands at 1 k-point): 3.2 min on 16 vCPUs (AMD EPYC).", "Our DFT code, r²SCAN single point with band energies (28 atoms, 56 k-points, bands at 4 k-points): 9 s on 16 vCPUs (AMD EPYC).", "Our DFT code, r²SCAN DFPT Γ-point phonons, permittivity and Born charges with their ground state (28 atoms, 24 k-points, further k-points of its own for the field's response): 86 s on 16 vCPUs (AMD EPYC).", "pydefect, finite-size charge corrections, 17 runs: 2 to 4 s each on 4 vCPUs (AMD EPYC), summing to 45 s.", "Its runs, timed or not, include those on the perfect crystal, and the semilocal search for the defect's structures."]}}